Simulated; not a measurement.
{"formula": "La2SnBi4", "space_group": "I4/mmm", "property": "Bader charges", "method": {"name": "r²SCAN+rVV10, with Bader's analysis of the density", "program": "our DFT code", "known_error": "In our tests on over 100 crystals, our DFT code's and VASP's mean charges of an element differed by 0.01 e in the median, and by about 0.3 e at most, in perchlorates, where our DFT code's match a calculation with all the electrons."}, "notes": ["A Bader charge is not an oxidation state: in a salt it's usually smaller, and in an alloy it also counts how the atoms share the space.", "Our own script averages the atoms' charges, and gives any maximum of the density on a bond between two like atoms of a non-metal or metalloid to those atoms.", "Electrons between the atoms, as in an electride, count as an atom's unless the density has a maximum there.", "The values leave out spin–orbit coupling."], "values": {"mean_charges_e": {"La": 1.46, "Sn": -0.34, "Bi": -0.64}, "mean_basin_volumes_Å3": {"La": 24.6, "Sn": 29.1, "Bi": 37.9}}, "structure": {"cell": {"a": 6.984, "c": 9.428}, "sites": [["La", "4c", 0, 0.5, 0], ["Sn", "2a", 0, 0, 0], ["Bi", "8f", 0.25, 0.25, 0.25]], "relaxed_in": "r²SCAN+rVV10", "starting_structure": "a calculated one from the Alexandria database"}, "ground_state": {"method": "r²SCAN+rVV10", "program": "our DFT code", "energy_above_hull_meV_per_atom": 108, "magnetic_order": "none"}, "run_times": {"this_property": ["Our DFT code, r²SCAN+rVV10 single point with Bader charges (7 atoms, 384 k-points): 24 s on 4 vCPUs (AMD EPYC)."]}}